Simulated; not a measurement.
{"formula": "C18H10CuN4O4", "space_group": "P-1", "property": "orbital make-up of the electronic states", "method": {"name": "r²SCAN+rVV10, with Löwdin's projections of the states", "program": "our DFT code", "known_error": "In our tests on 61 crystals, our DFT code and VASP agreed within 0.05 eV on a centre and 1 point on a share nine times in ten, but another choice of orbitals often changes a share by 10 to 60% of itself, and typically moves a centre by 0.1 eV, or by 0.3 for an early metal's d and 0.7 for a metal's p."}, "notes": ["Our DFT code projects the states on free atoms' orbitals, made orthogonal by Löwdin's method, and our own script averages over energy, so counts and shares are approximate.", "A shell's centre is the mean energy of the middle 80% of its filled states, over all its element's atoms, and its marks are the means around their 10% and 90% points. Its count includes its share of the bonds, so a formally empty shell has one too.", "What a shell has below the lowest energy that is counted, as in the 2s bands of N, O and F, is left out, so its count can be short.", "Energies are from the valence-band top, and states are counted down to −12 eV. A shell may have gaps between its marks, so its centre is a mean and needn't be a level. Weight in a distant band can pull a mark far out, and the centre too.", "The shares of the highest filled and the lowest empty state are means over any states that are degenerate with them. Those within 0.3 eV can differ, since a flatter band nearby can outweigh that state.", "The rest of the states lies in shells that aren't named, such as most elements' outer s, or in no orbital, as between the atoms. Most metals' empty p shells aren't projected on, so their neighbours' counts and shares take in part of that weight.", "The remaining notes are on the crystal's structure and ground state.", "r²SCAN binds monovalent Cu in oxides too weakly against divalent Cu and the metal, by about 0.1 eV for each Cu atom in our test against measurement. So it makes Cu₂O unstable against CuO and Cu, though the real one is stable.", "Without a U, the gap in r²SCAN+rVV10 of a compound with moments on an open d shell can be several times too narrow.", "r²SCAN+rVV10 can choose the wrong magnetic order, or give one to a crystal that really has none."], "caution": "The crystal's structure or ground state is in some doubt; see the notes after the results.", "structure": {"cell": {"a": 6.726, "b": 8.203, "c": 13.699, "alpha": 103.65, "beta": 95.37, "gamma": 93.64}, "sites": [["Cu", "2i", 0.0989, 0.5311, 0.4053], ["C", "2i", 0.0162, 0.5798, 0.8034], ["C", "2i", 0.0199, 0.1969, 0.4484], ["C", "2i", 0.0175, 0.0829, 0.5174], ["C", "2i", 0.0306, 0.7187, 0.9834], ["C", "2i", 0.0506, 0.8504, 0.1502], ["C", "2i", 0.1266, 0.0752, 0.8688], ["C", "2i", 0.1148, 0.6097, 0.9012], ["C", "2i", 0.1488, 0.2071, 0.0354], ["C", "2i", 0.169, 0.3492, 0.2151], ["C", "2i", 0.2567, 0.4128, 0.7361], ["C", "2i", 0.2518, 0.2416, 0.137], ["C", "2i", 0.2908, 0.5313, 0.9145], ["C", "2i", 0.3614, 0.4304, 0.8317], ["C", "2i", 0.3795, 0.7953, 0.406], ["C", "2i", 0.4295, 0.1721, 0.1622], ["C", "2i", 0.4242, 0.3259, 0.3346], ["C", "2i", 0.485, 0.7847, 0.7385], ["C", "2i", 0.4976, 0.043, 0.5477], ["O", "2i", 0.0197, 0.8547, 0.6435], ["O", "2i", 0.0721, 0.356, 0.4938], ["O", "2i", 0.32, 0.7094, 0.4671], ["O", "2i", 0.338, 0.7555, 0.3128], ["N", "2i", 0.0885, 0.4847, 0.7221], ["N", "2i", 0.1286, 0.7479, 0.0768], ["N", "2i", 0.2261, 0.1028, 0.9599], ["N", "2i", 0.2558, 0.3901, 0.3113], ["H", "2i", 0.0442, 0.1373, 0.5982], ["H", "2i", 0.1848, -0.0091, 0.8067], ["H", "2i", 0.1293, 0.8743, 0.2258], ["H", "2i", 0.3114, 0.3396, 0.6689], ["H", "2i", 0.3667, 0.5535, 0.9903], ["H", "2i", 0.3462, 0.8313, 0.7144], ["H", "2i", 0.4109, -0.009, 0.5979], ["H", "2i", 0.4961, 0.0867, 0.1036], ["H", "2i", 0.497, 0.3666, 0.8371], ["H", "2i", 0.4885, 0.36, 0.4131]], "relaxed_in": "r²SCAN+rVV10", "starting_structure": "a measured one from the Crystallography Open Database"}, "values": {"filled_shells": {"Cu 3d": {"electrons_per_atom": 9.2, "centre_eV": -1.93, "lower_mark_eV": -4.3, "upper_mark_eV": -0.2}, "C 2p": {"electrons_per_atom": 2.5, "centre_eV": -5.37, "lower_mark_eV": -9.5, "upper_mark_eV": -1.6}, "O 2p": {"electrons_per_atom": 4.7, "centre_eV": -3.23, "lower_mark_eV": -7.2, "upper_mark_eV": -0.5}, "N 2p": {"electrons_per_atom": 3.4, "centre_eV": -4.43, "lower_mark_eV": -8.8, "upper_mark_eV": -1.2}, "H 1s": {"electrons_per_atom": 0.7, "centre_eV": -6.04, "lower_mark_eV": -9.5, "upper_mark_eV": -3.6}}, "shares_within_0.3_eV_of_the_valence_band_top_percent": {"Cu 3d": 41, "O 2p": 40, "C 2p": 7, "N 2p": 7, "H 1s": 1, "the rest": 5}, "shares_within_0.3_eV_of_the_conduction_band_bottom_percent": {"Cu 3d": 59, "O 2p": 16, "N 2p": 12, "C 2p": 5, "H 1s": 1, "the rest": 7}, "shares_of_the_highest_filled_state_percent": {"O 2p": 45, "Cu 3d": 38, "C 2p": 7, "N 2p": 6, "the rest": 4}, "shares_of_the_lowest_empty_state_percent": {"Cu 3d": 59, "O 2p": 16, "N 2p": 12, "C 2p": 5, "H 1s": 1, "the rest": 7}}, "ground_state": {"method": "r²SCAN+rVV10", "program": "our DFT code", "energy_above_hull_meV_per_atom": 247, "magnetic_order": "antiferromagnetic"}, "notes_on_the_results": {"notes": ["The remaining notes are on the crystal's structure and ground state.", "The crystal's relaxation moved far from the starting structure."]}, "run_times": {"this_property": ["Our DFT code, r²SCAN+rVV10 single point with density of states (74 atoms, 48 k-points, 315-point k-mesh for the density of states, spin-polarised): 21 min on 16 vCPUs (AMD EPYC)."]}}